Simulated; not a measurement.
{"formula": "CoOs2F12", "space_group": "P-1", "property": "Bader charges", "method": {"name": "r²SCAN+U+rVV10 (U = 2.3 eV on Co), with Bader's analysis of the density", "program": "our DFT code", "known_error": "In our tests on over 100 crystals, our DFT code's and VASP's mean charges of an element differed by 0.01 e in the median, and by about 0.3 e at most, in perchlorates, where our DFT code's match a calculation with all the electrons."}, "notes": ["Sites are numbered by element in the order of the structure's list, and are given only where an element's atoms differ by 0.05 e or more.", "A Bader charge is not an oxidation state: in a salt it's usually smaller, and in an alloy it also counts how the atoms share the space.", "Our own script averages the atoms' charges, and gives any maximum of the density on a bond between two like atoms of a non-metal or metalloid to those atoms.", "The values leave out spin–orbit coupling.", "The remaining notes are on the crystal's structure and ground state.", "With spin–orbit coupling a gap in r²SCAN+U+rVV10 is usually too narrow, so it needn't be nearer the real one than the gap without.", "The magnetic orders were compared without spin–orbit coupling, which is strong on Os, and can change which is lowest.", "r²SCAN+U+rVV10 can choose the wrong magnetic order, or give one to a crystal that really has none."], "caution": "The crystal's structure or ground state is in some doubt; see the notes after the results.", "values": {"mean_charges_e": {"Co": 1.6, "Os": 2.75, "F": -0.59}, "charges_of_unlike_sites_e": {"F1": -0.66, "F2": -0.51, "F3": -0.66, "F4": -0.53, "F5": -0.67, "F6": -0.52}, "mean_basin_volumes_Å3": {"Co": 9.0, "Os": 10.4, "F": 13.4}}, "structure": {"cell": {"a": 4.933, "b": 5.366, "c": 8.479, "alpha": 74.45, "beta": 89.8, "gamma": 62.81}, "sites": [["Co", "1a", 0, 0, 0], ["Os", "2i", 0.2554, 0.5053, 0.7405], ["F", "2i", 0.0183, 0.2591, 0.1303], ["F", "2i", 0.0275, 0.2611, 0.4461], ["F", "2i", 0.0572, 0.2582, 0.794], ["F", "2i", 0.4451, 0.7386, 0.7071], ["F", "2i", 0.4631, 0.7443, 0.0546], ["F", "2i", 0.4761, 0.7397, 0.3686]], "relaxed_in": "r²SCAN+U+rVV10 (U = 2.3 eV on Co)", "starting_structure": "a guess, made by putting other elements into another crystal's structure, and relaxing or resizing it with learned potentials"}, "ground_state": {"method": "r²SCAN+U+rVV10", "program": "our DFT code", "energy_above_hull_meV_per_atom": 0, "magnetic_order": "antiferromagnetic"}, "notes_on_the_results": {"notes": ["The remaining notes are on the crystal's structure and ground state.", "The ground state's band edges weren't searched for again with spin–orbit coupling, so its gap with that may be too wide.", "The crystal has moments on Os, which has no U, and in our tests on such compounds the gap in r²SCAN+U+rVV10 was typically a third of HSE06's."]}, "run_times": {"this_property": ["Our DFT code, r²SCAN+U+rVV10 single point with Bader charges (30 atoms, 112 k-points, spin-polarised): 3.2 min on 16 vCPUs (Intel Xeon)."]}}